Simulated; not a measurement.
{"formula": "Zr3Ir2PdIn2Al", "space_group": "Amm2", "property": "orbital make-up of the electronic states", "method": {"name": "r²SCAN, with Löwdin's projections of the states", "program": "our DFT code", "known_error": "In our tests on 61 crystals, our DFT code and VASP agreed within 0.05 eV on a centre and 1 point on a share nine times in ten, but another choice of orbitals often changes a share by 10 to 60% of itself, and typically moves a centre by 0.1 eV, or by 0.3 for an early metal's d and 0.7 for a metal's p."}, "notes": ["Our DFT code projects the states on free atoms' orbitals, made orthogonal by Löwdin's method, and our own script averages over energy, so counts and shares are approximate.", "A shell's centre is the mean energy of the middle 80% of its filled states, over all its element's atoms, and its marks are the means around their 10% and 90% points. Its count includes its share of the bonds, so a formally empty shell has one too.", "Energies are from the Fermi level, and states are counted down to −12 eV, or −17 for Zr 4d, In 5s, In 5p and Al 3p. A shell may have gaps between its marks, so its centre is a mean and needn't be a level. Weight in a distant band can pull a mark far out, and the centre too.", "Densities of states are of both spins, and are converged to about 5%, except beside narrow peaks and in dips. Those at the Fermi level are averaged over about 0.1 eV, so beside a steep edge they take in its tail.", "The rest of the states lies in shells that aren't named, such as most elements' outer s, or in no orbital, as between the atoms. Most metals' empty p shells aren't projected on, so their neighbours' counts and shares take in part of that weight.", "These states are calculated without spin–orbit coupling, which would split In 5p and Ir 5d."], "values": {"filled_shells": {"Zr 4d": {"electrons_per_atom": 3.0, "centre_eV": -2.53, "lower_mark_eV": -5.3, "upper_mark_eV": -0.5}, "Ir 5d": {"electrons_per_atom": 8.0, "centre_eV": -3.03, "lower_mark_eV": -4.3, "upper_mark_eV": -1.5}, "Pd 4d": {"electrons_per_atom": 9.3, "centre_eV": -3.8, "lower_mark_eV": -5.1, "upper_mark_eV": -2.4}, "In 5s": {"electrons_per_atom": 1.1, "centre_eV": -6.28, "lower_mark_eV": -8.3, "upper_mark_eV": -2.1}, "In 5p": {"electrons_per_atom": 2.4, "centre_eV": -2.87, "lower_mark_eV": -6.2, "upper_mark_eV": -0.5}, "Al 3p": {"electrons_per_atom": 2.3, "centre_eV": -3.08, "lower_mark_eV": -5.9, "upper_mark_eV": -0.5}}, "states_at_the_fermi_level_per_eV_per_atom": 0.32, "mean_states_per_eV_per_atom_in_ranges_from_the_fermi_level": {"−1.5 to 0 eV": 0.61, "−0.3 to 0 eV": 0.52, "0 to 0.3 eV": 0.24, "0 to 1.5 eV": 0.47}, "shares_at_the_fermi_level_percent": {"Zr 4d": 35, "Ir 5d": 27, "In 5p": 18, "Al 3p": 7, "Pd 4d": 3, "In 5s": 1, "the rest": 10}, "states_at_the_fermi_level_per_eV_per_atom_of_its_element": {"Zr 4d": 0.34, "Ir 5d": 0.4, "Pd 4d": 0.099, "In 5s": 0.014, "In 5p": 0.26, "Al 3p": 0.19}}, "structure": {"cell": {"a": 3.389, "b": 13.134, "c": 7.493}, "sites": [["Zr", "2a", 0, 0, 0], ["Zr", "4d", 0, 0.1967, 0.3828], ["Ir", "4e", 0.5, 0.1614, 0.1013], ["Pd", "2a", 0, 0, 0.567], ["In", "4e", 0.5, 0.1336, 0.7252], ["Al", "2b", 0.5, 0, 0.3191]], "relaxed_in": "r²SCAN", "starting_structure": "a calculated one from the Open Quantum Materials Database"}, "ground_state": {"method": "r²SCAN", "program": "our DFT code", "energy_above_hull_meV_per_atom": 0, "magnetic_order": "none"}, "notes_on_the_results": {"notes": ["Within 1.5 eV of the Fermi level the density of states, per eV and atom and averaged over about 0.1 eV, is highest (0.96) at +1.20 eV. Within 1.5 eV of the Fermi level it is lowest (0.20) at +0.30 eV."]}, "run_times": {"this_property": ["Our DFT code, r²SCAN single point with density of states (9 atoms, 396 k-points, 1,900-point k-mesh for the density of states): 39 s on 16 vCPUs (AMD EPYC)."]}}